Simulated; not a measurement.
{"formula": "PrScO3", "space_group": "Pnma", "property": "band gap under pressure", "method": {"name": "r²SCAN, from cells of slightly less and more volume with the shape and atoms relaxed, at 0 K", "program": "our DFT code", "known_error": "In our tests of r²SCAN on nine mostly stiff crystals without moments, the gap's dE/d ln V was on average 1.0 eV from the measured one and its dE/dP 7 meV per GPa, though a soft crystal's error per GPa can be many times that; none of those tests used our PAW files with 4f in the core."}, "notes": ["With 4f held in the core, the band edges are those of the other electrons, and the real crystal may have a 4f level between them.", "The remaining notes are on the crystal's structure and ground state.", "Pr is calculated as trivalent, with its 4f electrons held in the core, so their moment and levels are left out. Its PAW file is pslibrary's, regenerated with an added f projector that was set by agreement with VASP.", "Pr's filled 4f level can really lie above the anions' bands, and narrow the gap greatly.", "The gap in r²SCAN is usually too narrow, unless a real 4f level lies inside it."], "values": {"gap_slope_with_pressure_meV_per_GPa": 12.8, "gap_slope_with_log_volume_eV": -2.19, "least_direct_gap_slope_with_log_volume_eV": -2.19, "hydrostatic_bulk_modulus_GPa": 172}, "structure": {"cell": {"a": 5.812, "b": 8.054, "c": 5.618}, "sites": [["Pr", "4c", 0.0536, 0.25, 0.4855], ["Sc", "4a", 0, 0, 0], ["O", "4c", 0.4638, 0.25, 0.603], ["O", "8d", 0.2023, 0.5548, 0.7017]], "relaxed_in": "r²SCAN", "starting_structure": "a measured one from the Crystallography Open Database"}, "ground_state": {"method": "r²SCAN", "program": "our DFT code", "energy_above_hull_meV_per_atom": 0, "band_gap_eV": 4.88, "magnetic_order_without_4f_moments": "none"}, "notes_on_the_results": {"notes": ["With 2% less and more volume (steps of 0.02 in ln V), and the shape and atoms relaxed, the pressure changes by +3.58 and −3.28 GPa, which is a bulk modulus of 172 GPa. Each 1% of volume changes a by 0.33%, b by 0.37% and c by 0.29%.", "The r²SCAN gap changes by +40 meV when squeezed and by −48 meV when stretched, so dE/d ln V is −2.19 eV and dE/dP is 12.8 meV per GPa.", "The gap stays direct, so the least direct gap has nearly the same slope."]}, "run_times": {"this_property": ["Our DFT code, r²SCAN relaxation in a fixed cell, 8 runs (20 atoms, 150 k-points): from 9 s (1 step) to 27 s (4 steps) on 16 vCPUs (AMD EPYC), summing to 2.3 min.", "Our DFT code, r²SCAN single point with band energies, 3 runs (20 atoms, 36 k-points, bands at 47 k-points): 6 to 10 s each on 16 vCPUs, summing to 25 s.", "Together these used 43 vCPU-minutes."]}}